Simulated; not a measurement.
{"formula": "Sr2Pd4Bi3As", "space_group": "P-4m2", "property": "electric field gradients and quadrupole couplings", "method": {"name": "r²SCAN", "program": "our DFT code", "known_error": "In our tests on 74 crystals, 83 quadrupole couplings of various elements lay typically 10% from the measured ones, and within 25% four times in five, though small ones can be far off."}, "notes": ["The gradients are for atoms at rest. Vzz is the tensor's principal value of largest size. A coupling is the size of eQVzz/h, for the isotope's tabulated quadrupole moment Q (Stone, IAEA, INDC(NDS)-0833, 2021, and for Bi arXiv:2503.19488). A site's number counts its element's sites in the structure's order. The gradients are calculated with harder PAW data than usual, which can change the gradients at elements other than Bi by about a tenth.", "Spin–orbit coupling is left out, which can move the gradients at and beside Bi. In our tests it moved some heavy elements' by next to nothing, and Bi's in Bi₂Se₃ by over half."], "caution": "Some of these results are doubtful; see the notes after them.", "structure": {"cell": {"a": 4.775, "c": 10.641}, "sites": [["Sr", "2g", 0, 0.5, 0.2503], ["Pd", "1a", 0, 0, 0], ["Pd", "1b", 0.5, 0.5, 0], ["Pd", "2g", 0, 0.5, 0.6147], ["Bi", "1c", 0.5, 0.5, 0.5], ["Bi", "2g", 0, 0.5, 0.8699], ["As", "1d", 0, 0, 0.5]], "relaxed_in": "r²SCAN", "starting_structure": "a calculated one from the Alexandria database"}, "values": {"sites": {"Sr": {"Vzz_1e21_V_per_m2": -0.18, "asymmetry": 0.25, "isotope": "87Sr", "quadrupole_coupling_size_MHz": 1.33, "highest_NQR_line_MHz": 0.22}, "Pd1": {"Vzz_1e21_V_per_m2": null}, "Pd2": {"Vzz_1e21_V_per_m2": null}, "Pd3": {"Vzz_1e21_V_per_m2": null}, "Bi1": {"Vzz_1e21_V_per_m2": -43.2, "asymmetry": 0.0, "Vzz_axis": "along c", "isotope": "209Bi", "quadrupole_coupling_size_MHz": 441, "highest_NQR_line_MHz": 73.4}, "Bi2": {"Vzz_1e21_V_per_m2": 11.9, "asymmetry": 0.42, "Vzz_axis": "along c (towards a neighbouring Pd)", "isotope": "209Bi", "quadrupole_coupling_size_MHz": 122, "highest_NQR_line_MHz": 20.0}, "As": {"Vzz_1e21_V_per_m2": -8.82, "asymmetry": 0.0, "isotope": "75As", "quadrupole_coupling_size_MHz": 66.4, "highest_NQR_line_MHz": 33.2}}}, "ground_state": {"method": "r²SCAN", "program": "our DFT code", "energy_above_hull_meV_per_atom": 56, "magnetic_order": "none"}, "repeats": [{"of": "a calculation of field gradients", "report": ["Where the record gives no value, any figure that this repeat has for it isn't a value either.", "Electric field gradients at Bi, by VASP in r²SCAN, for the crystal at rest. Vzz is the tensor's principal value of largest size, in 10²¹ V/m², and η its asymmetry. C_Q is the size of eQVzz/h, for ²⁰⁹Bi, which has spin 9/2 and Q = −422 mb. Every atom is held where it was in our DFT code's calculation of the field gradients.", "Bi1: Vzz = −39.6 along c and η = 0, so ²⁰⁹Bi has C_Q = 404 MHz and its highest NQR line at 67.3 MHz.", "Bi2: Vzz = +11.0 along c (towards a neighbouring Pd) and η = 0.41, so ²⁰⁹Bi has C_Q = 112 MHz and its highest NQR line at 18.4 MHz.", "Of these sites Bi1 counts, since its gradient is the largest.", "Vzz at other sites: Sr −0.20, Pd1 +0.77, Pd2 +0.31, Pd3 −0.70, As −8.37. Vzz at Pd is unsure, since it's what is left of large parts that cancel, on which our codes have disagreed.", "Spin–orbit coupling is left out, which can move the gradients at and beside Bi.", "In our tests in r²SCAN, gradients of over 10²¹ V/m² differed between the two codes by 2.5% in the median, and by 14% or more at one site in ten. At Bi, our DFT code's come from harder PAW data than its usual ones.", "The number of sites follows from the structure, which the repeat holds, so it isn't checked."]}], "notes_on_the_results": {"notes": ["In 10²¹ V/m², Vzz comes out as +1.04 (asymmetry 0.00) at Pd1, +0.54 (asymmetry 0.00) at Pd2 and −1.04 (asymmetry 0.25) at Pd3. That isn't given as a value, since it's what is left of large parts that cancel, on which our codes have disagreed.", "By Löwdin's projections, Bi1's p orbital along the axis of Vzz holds 1.25 electrons, and the two across it 1.01 each on average; Bi2's p orbital along the axis of Vzz holds 1.10 electrons, and the two across it 1.19 each on average. These counts move charge from anions to cations, so they compare only between sites with like neighbours, and to about 0.03 electron. In our tests such counts followed large changes of a gradient, but not always those of about 10%.", "At Sr and As, a coarser mesh of k-points may change the gradient by up to a quarter, or by 0.04 × 10²¹ V/m² where it is small."]}, "run_times": {"this_property": ["Our DFT code, r²SCAN single point with electric field gradients, 2 runs (10 atoms, 800 eV cutoff): 46 s (768 k-points) and 65 s (1,620 k-points) on 16 vCPUs (AMD EPYC).", "Our DFT code, r²SCAN single point (10 atoms, 384 k-points): 88 s on 4 vCPUs (AMD EPYC).", "Together these used 35 vCPU-minutes."]}}